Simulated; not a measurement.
{"formula": "CuN4O10", "space_group": "P2_1/m", "property": "magnetic ground state among collinear orders", "method": {"name": "r²SCAN+U+rVV10 (U = 3 eV on Cu)", "program": "dft", "known_error": "It can choose the wrong order, or give one to a crystal that really has none, and on three antiferromagnets of divalent Cu in our tests, r²SCAN with a U made the strongest coupling 1.3 to 1.9 times the measured one. Its competing phases and elements may have used any of our builds. Put on one zero, their energies agreed within 0.13 meV per atom in nine of ten, but about one magnetic run in fifty ended in another state."}, "notes": ["The moments are spins alone, and a site's is that within a sphere whose radius is about 0.4 of its atom's shortest bond.", "A label such as O3 counts that element's sites, in the structure's order.", "In our tests on ten oxides and oxychlorides of divalent Cu, the gap in r²SCAN with a U missed measured ones by 0.4 eV on average, and was from 1.0 too narrow to 0.4 too wide."], "caution": "Some of these results are doubtful; see the notes after them.", "values": {"magnetic_order": "antiferromagnetic", "kind_of_order_is_decided_in_this_method": true, "net_moment_μB_per_formula_unit": 0.0, "site_moments_μB": {"Cu": [0.7, -0.7], "O3": [0.04, -0.04], "O4": [0.05, -0.05]}, "list_of_orders": [{"order": "spins opposed in all of the Cu–Cu pairs at 4.62 Å, all at 5.51 Å and all at 6.88 Å", "energy_meV_per_magnetic_atom": -15.5}, {"order": "spins opposed in all of the Cu–Cu pairs at 4.62 Å, all at 5.51 Å and none at 6.88 Å", "energy_meV_per_magnetic_atom": -15.4}, {"order": "spins opposed in none of the Cu–Cu pairs at 4.62 Å, all at 5.51 Å and all at 6.88 Å", "energy_meV_per_magnetic_atom": -15.4}, {"order": "the ground state's order (spins opposed in none of the Cu–Cu pairs at 4.62 Å, all at 5.51 Å and none at 6.88 Å)", "energy_meV_per_magnetic_atom": -15.3}, {"order": "parallel spins", "energy_meV_per_magnetic_atom": 0}]}, "structure": {"cell": {"a": 4.619, "b": 11.009, "c": 6.884, "beta": 99.67}, "sites": [["Cu", "2a", 0, 0, 0], ["N", "2e", 0.1387, 0.25, 0.0655], ["N", "2e", 0.658, 0.25, 0.4279], ["N", "4f", 0.4889, 0.5607, 0.2855], ["O", "2e", 0.2645, 0.25, 0.9241], ["O", "2e", 0.881, 0.25, 0.5096], ["O", "4f", 0.0684, 0.1534, 0.1473], ["O", "4f", 0.2231, 0.5916, 0.2188], ["O", "4f", 0.3886, 0.519, 0.795], ["O", "4f", 0.386, 0.1144, 0.5648]], "relaxed_in": "r²SCAN+U+rVV10 (U = 3 eV on Cu)", "starting_structure": "a calculated one from the Open Quantum Materials Database"}, "ground_state": {"method": "r²SCAN+U+rVV10", "program": "dft", "energy_above_hull_meV_per_atom": 17}, "notes_on_the_results": {"notes": ["By their coarse meshes of k-points, the list's energies can be several meV off.", "Spins are parallel out to 4.62 Å, and opposed in all of the Cu–Cu pairs at 5.50 Å and in none at 6.88 Å. The spins form alternating (010) layers, 5.5 Å apart.", "This is the lowest state found from 13 collinear starts. The list's distances and energies, per Cu, are from rougher runs with fewer k-points, on the structure relaxed from parallel spins. With the two compared states relaxed and with the full k-points, this state lies 15.4 meV per Cu below parallel spins. The order that is lowest in the list has no final run to set against this one, so the pattern of the opposed spins is in doubt. The list leaves out further states, from −7.8 up.", "The electrons with a U may settle in several states, and this is the lowest that a search found in this cell."]}}